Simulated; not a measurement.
{"formula": "Rb2Mn3Se4", "space_group": "Ibam", "property": "electric field gradients and quadrupole couplings", "method": {"name": "r²SCAN+rVV10", "program": "dft", "known_error": "In our tests on 74 crystals, none a known magnet or with a U, 83 quadrupole couplings lay typically 10% from the measured ones, but small ones can be far off, and in four salts with nearly degenerate d orbitals Fe's Mössbauer splittings were mostly 1.6 to 3 times too large."}, "notes": ["The gradients are for atoms at rest. Vzz is the tensor's principal value of largest size. A coupling is the size of eQVzz/h, for the isotope's tabulated quadrupole moment Q (Stone, IAEA, INDC(NDS)-0833, 2021). A site's number counts its element's sites in the structure's order.", "The gradients are those of the magnetic state, whose order, uneven filling of the orbitals or slight distortion can give a site a gradient or an asymmetry that the structure's symmetry forbids. Where it makes a site's atoms differ, the largest is given. An NQR line leaves out the hyperfine field of that order, which would split it.", "The remaining notes are on the crystal's structure and ground state.", "Without a U, the gap in r²SCAN+rVV10 of a compound with moments on an open d shell can be several times too narrow.", "r²SCAN+rVV10 can choose the wrong magnetic order, or give one to a crystal that really has none."], "caution": "Some of these results are doubtful; see the notes after them.", "structure": {"cell": {"a": 5.946, "b": 11.679, "c": 14.033}, "sites": [["Rb", "8j", 0.2346, 0.3782, 0], ["Mn", "4a", 0, 0, 0.25], ["Mn", "8g", 0, 0.2601, 0.25], ["Se", "16k", 0.2309, 0.1308, 0.1451]], "relaxed_in": "r²SCAN+rVV10", "starting_structure": "a calculated one from the Materials Project"}, "values": {"sites": {"Rb": {"Vzz_1e21_V_per_m2": 1.24, "asymmetry": 0.82, "isotope": "87Rb", "quadrupole_coupling_size_MHz": 3.99, "highest_NQR_line_MHz": 2.21}, "Mn1": {"Vzz_1e21_V_per_m2": -1.61, "asymmetry": 0.0, "Vzz_axis": "along b", "isotope": "55Mn", "quadrupole_coupling_size_MHz": 12.9, "highest_NQR_line_MHz": 3.86}, "Mn2": {"Vzz_1e21_V_per_m2": -1.28, "asymmetry": 0.13, "Vzz_axis": "at 37° to its shortest bond (to Se)", "isotope": "55Mn", "quadrupole_coupling_size_MHz": 10.2, "highest_NQR_line_MHz": 3.06}, "Se": {"Vzz_1e21_V_per_m2": -6.31, "asymmetry": 0.18}}}, "ground_state": {"method": "r²SCAN+rVV10", "program": "dft", "energy_above_hull_meV_per_atom": 0, "magnetic_order": "antiferromagnetic"}, "notes_on_the_results": {"notes": ["By Löwdin's projections, Mn1's d orbitals hold 5.41 electrons, and dxy + dx²−y² − (dxz + dyz)/2 − dz² is −0.03, with z along the axis of Vzz; Mn2's d orbitals hold 5.47 electrons, and dxy + dx²−y² − (dxz + dyz)/2 − dz² is −0.01, with z along the axis of Vzz. These counts move charge from anions to cations, so they compare only between sites with like neighbours, and to about 0.03 electron. A positive imbalance makes Vzz more positive, but uneven p orbitals, which aren't counted, often outweigh it.", "Where the asymmetry is near 1, Vzz's sign and axis say little."]}, "run_times": {"this_property": ["r²SCAN+rVV10 single point with electric field gradients (18 atoms, 80 k-points, spin-polarised): 63 s on 16 vCPUs (AMD EPYC).", "r²SCAN+rVV10 single point (18 atoms, 80 k-points, spin-polarised): 77 s on 16 vCPUs (AMD EPYC).", "Together these used 37 vCPU-minutes."]}}